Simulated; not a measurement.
{"formula": "Y(SH)3", "space_group": "P6_3/m", "property": "relaxed structure and formation energy", "method": {"name": "r²SCAN", "program": "dft", "known_error": "On compounds other than oxides and halides in our tests, it missed measured formation enthalpies by 0.06 eV per atom and volumes by 1.6% on average. Its competing phases and elements may have used any of our builds. Put on one zero, their energies agreed within 0.13 meV per atom in nine of ten, but about one magnetic run in fifty ended in another state."}, "notes": ["A learned potential took the relaxation's first steps, and DFT finished it. No distortion of lower symmetry was looked for, except any that an order of spins or orbitals brings, so the crystal may be unstable against one.", "The hull is built from a list of measured and predicted phases of these elements, in the same method. Most of those were relaxed by a learned potential and then loosely by DFT, which in a few left the potential's cell as it was.", "In our tests the cohesive energies of 22 transition metals missed by 0.4 eV per atom on average, and a compound carries its elements' errors in proportion.", "The formation energy leaves out zero-point energy, which matters with so much hydrogen.", "The formation energy is relative to hcp Y (ferromagnetic in r²SCAN, unlike the real metal; the moments lower that metal by about 40 meV per Y atom), H₂ molecules and orthorhombic S₈.", "Our list of phases has no other structure of this formula, so none was compared.", "The gap in r²SCAN is typically 20 to 30% too narrow, by our tests."], "structure": {"cell": {"a": 7.868, "c": 4.146}, "sites": [["Y", "2c", "1/3", "2/3", 0.25], ["H", "6h", 0.2534, 0.1172, 0.25], ["S", "6h", 0.407, 0.0872, 0.25]], "relaxed_in": "r²SCAN", "before_relaxation": {"source": "a calculated one, made by putting other elements into a structure from the Materials Project or the Crystallography Open Database and relaxing it with the learned potential PET-OMat", "space_group": "P6_3/m", "cell": {"a": 8.054, "c": 4.058}, "sites": [["Y", "2c", "1/3", "2/3", 0.25], ["H", "6h", 0.264, 0.1253, 0.25], ["S", "6h", 0.4105, 0.0891, 0.25]]}}, "values": {"formation_energy_eV_per_atom": -0.953, "energy_above_hull_meV_per_atom": 17, "cohesive_energy_eV_per_atom": 3.81, "band_gap_eV": 2.6, "gap_is_direct": true, "least_direct_gap_eV": 2.6, "density_g_per_cm3": 2.81, "volume_Å3_per_atom": 15.88, "magnetic_order": "none", "dimensions_of_bonding": 3, "is_polar": false, "nearest_neighbours_Å": {"H–S": 1.34, "Y–S": 2.87}, "neighbours": {"Y": "9 S (6 at 2.87 and 3 at 3.06 Å) [YS₉ tricapped trigonal prism]", "H": "1 S at 1.34 Å", "S": "1 H at 1.34 Å and 3 Y (2 at 2.87 and 1 at 3.06 Å)"}, "lowest_mixture_of_other_formulas": [{"formula": "H2S", "space_group": "Pbcm", "share_of_atoms": 0.643, "formation_energy_eV_per_atom": -0.171, "structure_is_from": "the Materials Project"}, {"formula": "Y2S3", "space_group": "Ia-3", "share_of_atoms": 0.357, "formation_energy_eV_per_atom": -2.408, "structure_is_by_analogy": true}], "energy_above_that_mixture_meV_per_atom": 17}, "notes_on_the_results": {"notes": ["Through its 9 S, Y shares faces with 2 Y, and edges with 6 Y.", "The Y₂S₃ in the mixture lies 9 meV per atom below a measured form, which is in space group P2_1/m (COD 4030479).", "No moments survive from a start with parallel spins.", "The band gap is direct, at Γ."]}, "run_times": {"relaxation_and_ground_state": ["The learned potential PET-MAD, first guess at the structure, which DFT may not use (14 atoms): 14 s on 4 vCPUs (Intel Xeon).", "r²SCAN single point, 2 runs (14 atoms): 5 s (54 k-points, spin-polarised) and 9 s (225 k-points) on 4 vCPUs.", "r²SCAN relaxation (14 atoms, 54 k-points, 6 steps): 16 s on 4 vCPUs (Intel Xeon).", "r²SCAN single point with band energies, 2 runs (14 atoms, 54 k-points): 7 s (bands at 3 k-points) and 18 s (bands at 52 k-points) on 4 vCPUs (Intel Xeon).", "Together these used 4.6 vCPU-minutes."]}}